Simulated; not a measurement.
{"formula": "Pt4AuZn10", "space_group": "R-3m", "property": "orbital make-up of the electronic states", "method": {"name": "r²SCAN, with Löwdin's projections of the states", "program": "our DFT code", "known_error": "In our tests on 61 crystals, our DFT code and VASP agreed within 0.05 eV on a centre and 1 point on a share nine times in ten, but another choice of orbitals often changes a share by 10 to 60% of itself, and typically moves a centre by 0.1 eV, or by 0.3 for an early metal's d and 0.7 for a metal's p."}, "notes": ["Our DFT code projects the states on free atoms' orbitals, made orthogonal by Löwdin's method, and our own script averages over energy, so counts and shares are approximate.", "A shell's centre is the mean energy of the middle 80% of its filled states, over all its element's atoms, and its marks are the means around their 10% and 90% points. Its count includes its share of the bonds, so a formally empty shell has one too.", "In our tests against measurement (in arXiv:1505.05245 and arXiv:2007.11150), r²SCAN put the d states of Zn and Cd 1.6 to 3.2 eV too high.", "Energies are from the Fermi level, and states are counted down to −12 eV, or −17 for Zn 3d. A shell may have gaps between its marks, so its centre is a mean and needn't be a level. Weight in a distant band can pull a mark far out, and the centre too.", "Densities of states are of both spins, and are converged to about 5%, except beside narrow peaks and in dips. Those at the Fermi level are averaged over about 0.1 eV, so beside a steep edge they take in its tail.", "These states are calculated without spin–orbit coupling, which would split Au 5d and Pt 5d."], "caution": "Some of these results are doubtful; see the notes after them.", "structure": {"cell": {"a": 4.216, "c": 50.668}, "sites": [["Pt", "6c", 0, 0, 0.1998], ["Pt", "6c", 0, 0, 0.401], ["Au", "3a", 0, 0, 0], ["Zn", "6c", 0, 0, 0.0527], ["Zn", "6c", 0, 0, 0.1495], ["Zn", "6c", 0, 0, 0.25], ["Zn", "6c", 0, 0, 0.3514], ["Zn", "6c", 0, 0, 0.4515]], "relaxed_in": "r²SCAN", "starting_structure": "a calculated one from the Alexandria database"}, "values": {"filled_shells": {"Pt 5d": {"electrons_per_atom": 9.5, "centre_eV": -3.35, "lower_mark_eV": -5.8, "upper_mark_eV": -2.3}, "Au 5d": {"electrons_per_atom": 9.8, "centre_eV": -5.26, "lower_mark_eV": -7.3, "upper_mark_eV": -4.1}, "Zn 3d": {"electrons_per_atom": 10.0, "centre_eV": -7.26, "lower_mark_eV": -7.7, "upper_mark_eV": -6.5}}, "states_at_the_fermi_level_per_eV_per_atom": 0.27, "mean_states_per_eV_per_atom_in_ranges_from_the_fermi_level": {"−1.5 to 0 eV": 0.26, "−0.3 to 0 eV": 0.27, "0 to 0.3 eV": 0.31, "0 to 1.5 eV": 0.33}, "shares_at_the_fermi_level_percent": {"Pt 5d": 14, "Zn 3d": 2, "Au 5d": 1, "the rest": 83}, "states_at_the_fermi_level_per_eV_per_atom_of_its_element": {"Pt 5d": 0.14, "Au 5d": 0.046, "Zn 3d": 0.007}}, "ground_state": {"method": "r²SCAN", "program": "our DFT code", "energy_above_hull_meV_per_atom": 97, "magnetic_order": "none"}, "notes_on_the_results": {"notes": ["Within 1.5 eV of the Fermi level the density of states, per eV and atom and averaged over about 0.1 eV, is highest (0.37) at +0.35 eV. Within 1.5 eV of the Fermi level it is lowest (0.24) at −1.25 eV.", "The rest of the states lies in shells that aren't named, such as most elements' outer s, or in no orbital, as between the atoms. At the Fermi level it is so large that the named shells are a poor description. Most metals' empty p shells aren't projected on, so their neighbours' counts and shares take in part of that weight."]}, "run_times": {"this_property": ["Our DFT code, r²SCAN single point with density of states (15 atoms, 10×10×10 k-mesh, 18×18×18 k-mesh for the density of states): 2.7 min on 16 vCPUs (Intel Xeon)."]}}